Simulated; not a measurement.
{"material": "amorphous SiO₂/largely crystalline HfO₂ with an oxide layer of 50% Eu and 50% Zr", "family": "dipole layers between amorphous silica and largely crystalline hafnia", "design": {"dopant": "Zr", "codopant": "Eu", "share": 50}, "added_cations_1e14_per_cm2": {"Eu": 3.63, "Zr": 3.63}, "method": "Learned potentials made this structure. NEP89 quenched the two films, and PET-MAD relaxed them, and then, with every mass set to 25 u, melted the middle of the stack at 5000 K, held it at 3200 K for 4.5 ps, cooled it to 1400 K in 9 ps and then to 100 K, and relaxed it. r²SCAN in VASP at 420 eV (PAW, Γ point, dipole correction) then relaxed it for up to 12 steps, towards 0.12 eV/Å. Atoms tagged 0 stayed where the potentials put them, and those tagged 2 moved as one body. A threshold shift is the vacuum step of a blank, which is the same stack with a layer of HfO₂, less this stack's. The learned potential is poor for open 4f shells, so it melted Y in place of Eu, and only the DFT relaxation tells the two apart. There Eu is trivalent, with its 4f electrons held in the core, so their levels are left out of the gap. Our DFT code has no PAW file of Eu, Gd or Yb with 4f in the core, so VASP calculated these cells. The undoped ones are our DFT code's.", "check_against_measurements": "This method missed its check: for six elements, differences between mean shifts were 0.32 V off, where 0.25 was allowed and predicting no change gives 0.44. That supports a large change's direction, and not its size. The other quantities are unchecked. No measured shift was compared for Eu. No measured shift was compared for Zr.", "limits": "There is no silicon channel, gate metal or fixed charge, and the layer was put at the interface by hand. The potentials have no explicit long-range electrostatics. PET-MAD's energies favour large dipoles more than r²SCAN's do, so it probably exaggerates differences between layers. The slab's free faces can set its gap. The melt's height is fixed by an assumed volume for each oxide, which the added thickness mostly repeats.", "note": "This is one small glass. Its step scatters from glass to glass by 0.6 to 1.2 V, depending on the layer, so only the mean of many is a prediction. A state's shares are of its weight inside VASP's PAW spheres, and another division would give other shares.", "zero_of_the_shifts": "The blank only adds HfO₂ to HfO₂, which should shift nothing, yet its vacuum step lies 0.26 ± 0.05 V from that of the stack with no layer, for an unknown cause. So the zero of these shifts is unsure by about that much, and those from the blank were mostly more negative than the measured ones.", "threshold_shift_of_all_cells_V": {"mean": -0.274, "standard_error": 0.07, "cells": 127, "mean_from_the_stack_with_no_layer": -0.013}, "r2SCAN": {"vacuum_step_hafnia_less_silica_eV": -1.484, "slab_gap_eV": 3.584, "highest_filled_state_shares": {"Si": 0.0, "O": 0.91, "Hf": 0.0, "Eu": 0.08, "Zr": 0.0}, "lowest_empty_state_shares": {"Si": 0.0, "O": 0.11, "Hf": 0.43, "Eu": 0.0, "Zr": 0.45}, "threshold_shift_V": -0.918, "largest_force_left_eV_per_angstrom": 0.093, "dopants": {"Eu": {"effective_coordination_number": 5.3, "oxygen_bond_angstrom": 2.306, "share_of_its_oxygens_on_Si": 0.33, "share_of_its_oxygens_on_Hf": 0.67}, "Zr": {"effective_coordination_number": 5.09, "oxygen_bond_angstrom": 2.083, "share_of_its_oxygens_on_Si": 0.14, "share_of_its_oxygens_on_Hf": 0.91}}, "Si_O_Si_bridges": 44, "oxygens_on_one_Si": 8, "O_O_bonds": 0}, "structure_from_the_learned_potentials": {"cell_angstrom": [10.5, 10.5, 29.0], "elements": "Si O O O O O Si Si Si O O Si O O O O Si O Si O O Si Si O O O Si O O Si O O Si Si O Si O Si O O Si Si Si O O O O O Si O O O O O O O O O Si O O O Si O Si O Si O O O Si O Hf Hf Hf O O O O O O O O O O O O Hf Hf Hf O O Hf Hf Hf O Hf Hf O Hf Hf O O O O O Hf O O O Hf Hf O Hf O O O Hf O Hf O O O O O O O O Hf O O O O O O Hf Hf Hf O Hf O O O O O O O O Eu O Zr O Zr Eu O O O Eu O Eu O Zr O Zr O O", "tags": "1110001011101001010110000001010001111000110010010101001010110110100101012222112221122111111211222121212111221111211122122111122222122121222111221111111111111111111111", "positions_angstrom": [[5.452, 7.866, 10.768], [8.824, 5.44, 9.887], [4.134, 0.275, 9.645], [1.648, 9.165, 5.584], [3.771, 7.743, 5.206], [7.476, 1.032, 5.847], [4.478, 1.097, 13.858], [8.667, 5.42, 8.261], [2.163, 5.78, 12.694], [4.355, 0.651, 12.283], [6.828, 3.968, 10.46], [5.131, 8.196, 5.993], [1.644, 6.974, 11.712], [7.151, 5.95, 8.141], [3.136, 3.356, 7.15], [0.374, 1.331, 12.661], [9.757, 3.975, 6.238], [2.427, 1.82, 10.918], [4.71, 3.02, 7.122], [6.197, 5.071, 15.049], [2.17, 4.064, 9.459], [0.182, 9.459, 6.2], [2.316, 7.725, 5.903], [6.136, 0.165, 7.87], [9.752, 8.157, 5.863], [8.655, 4.036, 7.427], [6.038, 0.501, 6.31], [2.453, 9.619, 11.135], [9.465, 2.635, 5.433], [2.785, 3.384, 10.819], [4.958, 1.707, 6.184], [1.26, 6.576, 5.484], [10.224, 6.617, 6.048], [1.731, 8.569, 12.127], [9.414, 5.136, 15.784], [5.712, 2.872, 10.15], [0.256, 9.193, 12.288], [5.891, 5.716, 7.152], [1.317, 1.88, 8.451], [0.708, 3.971, 6.955], [5.745, 0.106, 9.448], [7.521, 5.372, 10.896], [0.189, 0.71, 8.61], [9.818, 6.382, 7.62], [4.491, 7.554, 15.119], [0.458, 9.828, 7.776], [9.933, 0.17, 5.485], [6.348, 1.381, 10.307], [9.016, 1.282, 6.201], [3.784, 6.048, 13.068], [6.062, 6.858, 5.978], [6.157, 9.187, 10.135], [9.345, 1.273, 7.821], [4.539, 5.926, 8.043], [4.046, 7.571, 9.922], [2.402, 7.455, 7.513], [8.62, 10.434, 12.297], [9.585, 5.311, 5.31], [3.331, 0.472, 11.039], [4.424, 3.403, 11.053], [4.741, 8.423, 7.564], [2.697, 8.466, 13.452], [10.112, 0.228, 11.789], [5.104, 2.772, 8.666], [4.112, 7.638, 13.55], [5.697, 9.625, 5.487], [1.774, 3.389, 8.02], [6.468, 6.609, 10.711], [5.662, 4.224, 6.552], [7.713, 3.135, 17.445], [3.788, 7.325, 8.32], [5.116, 8.123, 12.361], [4.343, 4.52, 23.354], [7.843, 9.772, 23.372], [6.093, 1.855, 22.257], [7.843, 0.74, 21.979], [5.889, 2.073, 20.121], [9.462, 1.795, 20.218], [6.094, 8.478, 23.741], [4.344, 3.267, 21.769], [7.846, 8.522, 21.786], [6.552, 4.546, 19.709], [1.206, 3.467, 15.938], [6.091, 5.667, 23.786], [6.09, 0.421, 23.793], [7.739, 9.954, 15.859], [5.692, 9.799, 19.861], [2.394, 3.953, 17.449], [4.457, 7.945, 19.411], [7.788, 2.857, 19.422], [6.152, 7.112, 20.211], [4.343, 0.739, 21.972], [7.855, 6.14, 19.383], [0.787, 1.264, 19.554], [4.342, 9.774, 23.369], [0.842, 0.741, 21.972], [0.843, 4.521, 23.359], [9.745, 3.54, 16.962], [4.345, 8.519, 21.785], [5.276, 6.193, 16.576], [7.841, 4.519, 23.357], [5.093, 0.594, 17.199], [2.593, 0.424, 23.79], [2.712, 1.433, 20.113], [3.782, 4.771, 16.147], [3.467, 9.558, 18.602], [2.594, 7.11, 22.266], [9.589, 3.228, 23.732], [2.415, 4.494, 19.6], [9.736, 7.083, 14.12], [4.471, 0.834, 19.078], [0.695, 9.482, 16.797], [9.596, 8.48, 23.742], [7.619, 9.933, 19.934], [7.691, 0.832, 18.605], [9.701, 6.769, 20.154], [7.843, 5.995, 21.974], [9.592, 1.858, 22.261], [10.482, 10.117, 15.09], [9.594, 7.111, 22.267], [2.595, 5.668, 23.787], [4.451, 5.926, 18.49], [0.286, 10.16, 18.635], [2.564, 7.188, 20.083], [5.364, 8.159, 17.429], [2.594, 3.228, 23.724], [0.838, 3.268, 21.775], [9.594, 0.423, 23.794], [2.593, 1.857, 22.255], [7.842, 3.268, 21.772], [9.138, 4.466, 19.027], [9.593, 5.668, 23.787], [0.844, 5.992, 21.973], [4.065, 2.919, 18.306], [0.843, 8.518, 21.785], [7.708, 8.275, 16.873], [0.843, 9.775, 23.368], [6.094, 7.11, 22.265], [6.092, 3.226, 23.726], [0.496, 6.54, 15.638], [7.322, 7.537, 14.982], [2.252, 0.221, 16.352], [4.344, 5.993, 21.968], [2.593, 8.48, 23.739], [5.723, 2.091, 14.312], [1.513, 5.696, 14.141], [1.04, 5.583, 17.592], [7.947, 5.329, 12.447], [8.889, 9.156, 14.002], [9.713, 7.939, 16.679], [3.919, 9.53, 16.412], [2.21, 4.297, 12.038], [4.547, 4.167, 19.768], [0.953, 1.585, 14.703], [10.357, 0.396, 10.16], [0.769, 2.693, 18.226], [1.897, 7.964, 16.348], [7.097, 1.452, 16.201], [3.204, 2.088, 14.156], [4.437, 3.99, 14.223], [4.599, 10.221, 14.677], [8.074, 5.815, 14.386], [9.339, 2.1, 15.723], [1.03, 5.97, 19.597], [8.049, 8.375, 18.876], [7.197, 6.266, 17.464]]}, "structure_after_r2SCAN": {"cell_angstrom": [10.5, 10.5, 29.0], "elements": "Si O O O O O Si Si Si O O Si O O O O Si O Si O O Si Si O O O Si O O Si O O Si Si O Si O Si O O Si Si Si O O O O O Si O O O O O O O O O Si O O O Si O Si O Si O O O Si O Hf Hf Hf O O O O O O O O O O O O Hf Hf Hf O O Hf Hf Hf O Hf Hf O Hf Hf O O O O O Hf O O O Hf Hf O Hf O O O Hf O Hf O O O O O O O O Hf O O O O O O Hf Hf Hf O Hf O O O O O O O O Eu O Zr O Zr Eu O O O Eu O Eu O Zr O Zr O O", "tags": "1110001011101001010110000001010001111000110010010101001010110110100101012222112221122111111211222121212111221111211122122111122222122121222111221111111111111111111111", "positions_angstrom": [[5.425, 7.84, 10.746], [8.808, 5.413, 9.886], [4.069, 0.214, 9.528], [1.648, 9.165, 5.584], [3.771, 7.743, 5.206], [7.476, 1.032, 5.847], [4.272, 0.945, 13.713], [8.667, 5.42, 8.261], [1.995, 5.77, 12.544], [4.193, 0.453, 12.153], [6.769, 3.946, 10.381], [5.131, 8.196, 5.993], [1.439, 6.923, 11.529], [7.151, 5.95, 8.141], [3.136, 3.356, 7.15], [0.133, 1.346, 12.528], [9.757, 3.975, 6.238], [2.355, 1.764, 10.847], [4.71, 3.02, 7.122], [5.94, 4.941, 14.9], [2.165, 4.062, 9.455], [0.182, 9.459, 6.2], [2.316, 7.725, 5.903], [6.136, 0.165, 7.87], [9.752, 8.157, 5.863], [8.655, 4.036, 7.427], [6.038, 0.501, 6.31], [2.253, 9.559, 10.889], [9.465, 2.635, 5.433], [2.729, 3.323, 10.801], [4.958, 1.707, 6.184], [1.26, 6.576, 5.484], [10.224, 6.617, 6.048], [1.552, 8.526, 11.924], [9.194, 5.026, 15.668], [5.666, 2.831, 10.158], [0.102, 9.172, 12.178], [5.891, 5.716, 7.152], [1.317, 1.88, 8.451], [0.708, 3.971, 6.955], [5.696, 0.074, 9.427], [7.471, 5.327, 10.845], [0.189, 0.71, 8.61], [9.818, 6.382, 7.62], [4.22, 7.451, 14.982], [0.458, 9.828, 7.776], [9.933, 0.17, 5.485], [6.254, 1.331, 10.334], [9.016, 1.282, 6.201], [3.615, 6.07, 12.844], [6.062, 6.858, 5.978], [6.12, 9.157, 10.103], [9.345, 1.273, 7.821], [4.539, 5.926, 8.043], [4.012, 7.553, 9.924], [2.402, 7.455, 7.513], [8.416, 10.369, 12.084], [9.585, 5.311, 5.31], [3.2, 0.371, 10.885], [4.368, 3.335, 11.083], [4.741, 8.423, 7.564], [2.555, 8.459, 13.219], [9.93, 0.191, 11.688], [5.104, 2.772, 8.666], [3.952, 7.622, 13.403], [5.697, 9.625, 5.487], [1.774, 3.389, 8.02], [6.454, 6.597, 10.685], [5.662, 4.224, 6.552], [7.449, 3.063, 17.289], [3.788, 7.325, 8.32], [5.08, 8.099, 12.331], [4.04, 4.39, 23.125], [7.54, 9.642, 23.143], [5.79, 1.725, 22.028], [7.54, 0.61, 21.751], [5.583, 1.961, 19.913], [9.182, 1.702, 20.003], [5.791, 8.348, 23.512], [4.041, 3.137, 21.54], [7.544, 8.391, 21.558], [6.282, 4.427, 19.517], [0.946, 3.467, 15.759], [5.788, 5.537, 23.558], [5.786, 0.291, 23.564], [7.477, 9.827, 15.718], [5.392, 9.678, 19.672], [2.144, 3.895, 17.257], [4.158, 7.811, 19.214], [7.495, 2.738, 19.236], [5.852, 6.986, 20.002], [4.04, 0.609, 21.743], [7.556, 6.02, 19.192], [0.495, 1.17, 19.347], [4.039, 9.644, 23.14], [0.539, 0.611, 21.744], [0.54, 4.391, 23.13], [9.488, 3.443, 16.839], [4.042, 8.389, 21.556], [5.008, 6.07, 16.393], [7.538, 4.389, 23.128], [4.789, 0.463, 17.046], [2.29, 0.294, 23.561], [2.413, 1.313, 19.908], [3.527, 4.672, 15.951], [3.171, 9.425, 18.436], [2.291, 6.98, 22.037], [9.286, 3.098, 23.504], [2.144, 4.366, 19.404], [9.486, 6.95, 13.992], [4.173, 0.703, 18.897], [0.404, 9.366, 16.621], [9.293, 8.35, 23.514], [7.31, 9.799, 19.747], [7.381, 0.726, 18.453], [9.391, 6.663, 19.957], [7.54, 5.865, 21.745], [9.289, 1.728, 22.032], [10.197, 10.003, 14.933], [9.291, 6.981, 22.038], [2.292, 5.538, 23.558], [4.164, 5.794, 18.295], [-0.036, 10.09, 18.428], [2.264, 7.039, 19.887], [5.072, 8.025, 17.277], [2.291, 3.098, 23.496], [0.535, 3.138, 21.546], [9.291, 0.293, 23.565], [2.29, 1.727, 22.026], [7.539, 3.138, 21.543], [8.883, 4.357, 18.859], [9.29, 5.538, 23.558], [0.541, 5.862, 21.744], [3.782, 2.805, 18.096], [0.54, 8.388, 21.556], [7.443, 8.153, 16.702], [0.54, 9.644, 23.139], [5.79, 6.98, 22.036], [5.789, 3.096, 23.497], [0.249, 6.434, 15.485], [7.03, 7.402, 14.847], [1.972, 0.093, 16.206], [4.041, 5.863, 21.74], [2.29, 8.35, 23.51], [5.504, 1.966, 14.105], [1.348, 5.712, 13.988], [0.79, 5.506, 17.424], [7.82, 5.188, 12.398], [8.582, 9.038, 13.809], [9.442, 7.824, 16.523], [3.625, 9.381, 16.263], [2.128, 4.226, 12.014], [4.267, 4.04, 19.564], [0.723, 1.502, 14.594], [10.284, 0.363, 10.104], [0.53, 2.586, 18.019], [1.628, 7.871, 16.159], [6.807, 1.358, 16.019], [2.989, 1.924, 13.985], [4.172, 3.894, 13.958], [4.394, 10.083, 14.553], [7.831, 5.676, 14.314], [9.098, 1.999, 15.618], [0.714, 5.809, 19.426], [7.742, 8.251, 18.692], [6.921, 6.143, 17.281]]}, "run_times": ["melt and quench of 2 cells with the learned potential PET-MAD, 64 runs (166 atoms): 3,130 to 5,239 s each on 4 vCPUs (AMD EPYC, Intel Xeon).", "r²SCAN relaxation in VASP, 128 runs (166 atoms): 823 to 12,157 s each on 16 vCPUs (AMD EPYC, Intel Xeon).", "HSE06 single point in VASP, 4 runs (166 atoms): 1,653 to 2,322 s each on 16 vCPUs (AMD EPYC, Intel Xeon)."]}